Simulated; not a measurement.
{"formula": "Sr2CaTi3O9", "space_group": "P4/mmm", "property": "electric field gradients and quadrupole couplings", "method": {"name": "r²SCAN", "program": "dft", "known_error": "In our tests on 74 crystals, 83 quadrupole couplings of various elements lay typically 10% from the measured ones, and within 25% four times in five, though small ones can be far off."}, "notes": ["The gradients are for atoms at rest. Vzz is the tensor's principal value of largest size. A coupling is the size of eQVzz/h, for the isotope's tabulated quadrupole moment Q (Stone, IAEA, INDC(NDS)-0833, 2021). A site's number counts its element's sites in the structure's order.", "The remaining notes are on the crystal's structure and ground state.", "The gap in r²SCAN is typically 20 to 30% too narrow, by our tests."], "values": {"sites": {"Sr": {"Vzz_1e21_V_per_m2": 0.197, "asymmetry": 0.0, "isotope": "87Sr", "quadrupole_coupling_size_MHz": 1.45, "highest_NQR_line_MHz": 0.242}, "Ca": {"Vzz_1e21_V_per_m2": -0.147, "asymmetry": 0.0, "isotope": "43Ca", "quadrupole_coupling_size_MHz": 0.145, "highest_NQR_line_MHz": 0.031}, "Ti1": {"Vzz_1e21_V_per_m2": 0.62, "asymmetry": 0.0, "Vzz_axis": "along c (towards a neighbouring O)", "isotope": "49Ti", "quadrupole_coupling_size_MHz": 3.72, "highest_NQR_line_MHz": 0.797}, "Ti2": {"Vzz_1e21_V_per_m2": -0.39, "asymmetry": 0.0, "Vzz_axis": "along c (towards a neighbouring O)", "isotope": "49Ti", "quadrupole_coupling_size_MHz": 2.34, "highest_NQR_line_MHz": 0.502}, "O1": {"Vzz_1e21_V_per_m2": 0.84, "asymmetry": 0.0, "isotope": "17O", "quadrupole_coupling_size_MHz": 0.52, "highest_NQR_line_MHz": 0.156}, "O2": {"Vzz_1e21_V_per_m2": 1.41, "asymmetry": 0.18, "isotope": "17O", "quadrupole_coupling_size_MHz": 0.875, "highest_NQR_line_MHz": 0.261}, "O3": {"Vzz_1e21_V_per_m2": 1.46, "asymmetry": 0.0, "isotope": "17O", "quadrupole_coupling_size_MHz": 0.904, "highest_NQR_line_MHz": 0.271}, "O4": {"Vzz_1e21_V_per_m2": 1.13, "asymmetry": 0.15, "isotope": "17O", "quadrupole_coupling_size_MHz": 0.697, "highest_NQR_line_MHz": 0.208}}}, "structure": {"cell": {"a": 3.889, "c": 11.664}, "sites": [["Sr", "2g", 0, 0, 0.3318], ["Ca", "1a", 0, 0, 0], ["Ti", "1d", 0.5, 0.5, 0.5], ["Ti", "2h", 0.5, 0.5, 0.1638], ["O", "1c", 0.5, 0.5, 0], ["O", "2e", 0, 0.5, 0.5], ["O", "2h", 0.5, 0.5, 0.3321], ["O", "4i", 0, 0.5, 0.1622]], "relaxed_in": "r²SCAN", "starting_structure": "a calculated one from the Materials Project"}, "ground_state": {"method": "r²SCAN", "program": "dft", "energy_above_hull_meV_per_atom": 23, "magnetic_order": "none"}, "notes_on_the_results": {"notes": ["The remaining notes are on the crystal's structure and ground state.", "Another structure of this formula, one from the Materials Project in space group Pm, lies 11 meV per atom below the crystal."]}, "run_times": {"this_property": ["r²SCAN single point with electric field gradients (15 atoms, 200 k-points): 11 s on 4 vCPUs (AMD EPYC)."]}}